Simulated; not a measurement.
{"formula": "Co2Si", "space_group": "Pnma", "property": "relaxed structure and ground state", "method": {"name": "vdW-DF3-opt2", "program": "VASP 6.6.1", "in_general": "The crystal is relaxed with density functional theory in VASP, a plane-wave PAW code, using vdW-DF3-opt2, a nonlocal van der Waals functional, with spin. DFT starts from a learned potential's guess (PET-MAD or PET-OMat) where that lies near the starting structure, and from the starting structure too where the guess goes far. A few collinear magnetic orders are tried wherever a moment survives, and the relaxation keeps the starting symmetry unless such an order lowers it. All this is at 0 K, for perfectly ordered crystals, without zero-point energy, spin–orbit coupling or a Hubbard U. VASP gives the energies, forces and stresses, and our own optimiser moves the atoms and the cell, with the stress corrected for the finite cutoff.", "caveats": ["This functional's exchange is a GGA's, which makes a magnetic insulator's gap far too narrow, or closes it. In our test rev-vdW-DF2 gave NiCl₂ 1.0 eV, where HSE06 gave 4.2."]}, "notes": ["This functional's exchange is a GGA's, which makes a magnetic insulator's gap far too narrow, or closes it. In our test rev-vdW-DF2 gave NiCl₂ 1.0 eV, where HSE06 gave 4.2."], "values": {"volume_Å3_per_atom": 10.45, "density_g_per_cm3": 7.73, "formation_energy_eV_per_atom": -0.452, "band_gap_eV": 0.0, "magnetic_order": "ferromagnetic", "net_spin_moment_μB_per_formula_unit": 0.44, "largest_atomic_spin_moment_μB": 0.32}, "structure": {"cell": {"a": 4.851, "b": 3.69, "c": 7.009}, "sites": [["Co", "4c", 0.0371, 0.25, 0.2176], ["Co", "4c", 0.1731, 0.25, 0.5652], ["Si", "4c", 0.2021, 0.25, 0.8947]], "relaxed_in": "vdW-DF3-opt2", "starting_structure": "a measured one from the Crystallography Open Database", "before_relaxation": {"space_group": "Pnma", "cell": {"a": 4.918, "b": 3.738, "c": 7.109}, "sites": [["Co", "4c", 0.038, 0.25, 0.218], ["Co", "4c", 0.174, 0.25, 0.562], ["Si", "4c", 0.202, 0.25, 0.889]]}}, "measured": ["Measured at an unlisted temperature: a = 4.918 Å, b = 3.738 Å and c = 7.109 Å (Wyckoff, Crystal Structures, volume 1, 1963; COD 9009209). The relaxed volume is 4.0% smaller. In the measured cell, the relaxed fractional coordinates put every atom within 0.05 Å of its measured place."], "notes_on_the_results": {"notes": ["Relaxed Co₂Si: space group Pnma, 12 atoms in the primitive cell, 10.45 Å³ per atom, 7.73 g/cm³", "Neighbours: Co1 has 5 Si (2 at 2.32, 1 at 2.40 and 2 at 2.56 Å) and 8 Co at 2.47 to 2.65 Å. Co2 has 5 Si at 2.28 to 2.58 Å and 8 Co at 2.52 to 2.66 Å. Si has 10 Co at 2.28 to 2.58 Å. The shortest Si–Si distance is 3.07 Å.", "Formation energy: −0.452 eV per atom, from ferromagnetic hcp Co (space group P6_3/mmc) and Si (space group Fd-3m).", "Magnetism: undecided, since the lowest states are too close to rank with confidence. One has no moments, and the results here are for another, which is ferromagnetic, with a net moment of 0.44 μB per formula unit (μ₀M = 0.164 T). The moments within atomic spheres, whose radii are about 0.4 of each atom's shortest bond and so grow with it, are Co1 0.32, Co2 0.18 μB. DFT often gives a metal weak moments that the real one lacks, so these may not be real.", "This is the lowest state found from 53 collinear starts. On the structure relaxed from parallel spins, rougher runs with fewer k-points give the states these energies in meV per Co: parallel, 0; no moments, +4.1. With each relaxed and with the full k-points, the best other state lies 3.4 meV per Co higher.", "Band gap (vdW-DF3-opt2): none, so it is a metal. The density of states at the Fermi level, averaged over about 0.1 eV, is 0.84 per eV per atom. Its spin polarisation is 21%, in favour of the majority spin."]}, "run_times": {"this_calculation": ["VASP, vdW-DF3-opt2 single point, 50 runs (12 atoms): from 88 s (36 k-points, spin-polarised, light settings) to 8.8 min (210 k-points, spin-polarised, light settings) on 16 vCPUs, summing to 3.3 h.", "VASP, vdW-DF3-opt2 single point, 8 runs (24 atoms, 120 k-points, spin-polarised, light settings): 7.2 to 12 min each on 32 vCPUs (AMD EPYC), summing to 75 min.", "The learned potential PET-OMat, finite-difference Hessian to precondition DFT's relaxation, 2 runs (12 atoms): 10 to 12 s each on 4 vCPUs (AMD EPYC).", "VASP, vdW-DF3-opt2 relaxation, 2 runs (12 atoms): 7.9 min (360 k-points, 3 steps) and 9.9 min (144 k-points, spin-polarised, 4 steps) on 16 vCPUs (AMD EPYC).", "VASP, vdW-DF3-opt2 single point with band energies (12 atoms, 360 k-points, bands at 180 k-points, spin-polarised): 13 min on 16 vCPUs (AMD EPYC).", "Together these used 102 vCPU-hours."]}}